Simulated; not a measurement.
{"formula": "YCo2SiB", "space_group": "I4mm", "property": "electric field gradients and quadrupole couplings", "method": {"name": "r²SCAN", "program": "dft", "known_error": "In our tests on 74 crystals, 83 quadrupole couplings of various elements lay typically 10% from the measured ones, and within 25% four times in five, though small ones can be far off."}, "notes": ["The gradients are for atoms at rest. Vzz is the tensor's principal value of largest size. A coupling is the size of eQVzz/h, for the isotope's tabulated quadrupole moment Q (Stone, IAEA, INDC(NDS)-0833, 2021).", "The remaining notes are on the crystal's structure and ground state.", "r²SCAN puts the magnetic metals Cr, Fe and Co too low in energy beside many of their compounds, so one that has been made can seem unstable, most of all where that element is among its competing phases."], "caution": "Some of these results are doubtful; see the notes after them.", "structure": {"cell": {"a": 3.706, "c": 9.368}, "sites": [["Y", "2a", 0, 0, 0], ["Co", "4b", 0, 0.5, 0.2316], ["Si", "2a", 0, 0, 0.3635], ["B", "2a", 0, 0, 0.6315]], "relaxed_in": "r²SCAN", "starting_structure": "a calculated one from the Open Quantum Materials Database"}, "values": {"sites": {"Y": {"Vzz_1e21_V_per_m2": -4.4, "asymmetry": 0.0}, "Co": {"Vzz_1e21_V_per_m2": -1.36, "asymmetry": 0.64, "isotope": "59Co", "quadrupole_coupling_size_MHz": 13.8, "highest_NQR_line_MHz": 2.82}, "Si": {"Vzz_1e21_V_per_m2": 2.22, "asymmetry": 0.0}, "B": {"Vzz_1e21_V_per_m2": 0.96, "asymmetry": 0.0, "Vzz_axis": "along c", "isotope": "11B", "quadrupole_coupling_size_MHz": 0.938, "highest_NQR_line_MHz": 0.469}}}, "ground_state": {"method": "r²SCAN", "program": "dft", "energy_above_hull_meV_per_atom": 72, "magnetic_order": "none"}, "notes_on_the_results": {"notes": ["By Löwdin's projections, B's p orbital along the axis of Vzz holds 0.82 electrons, and the two across it 0.96 each on average. These counts move charge from anions to cations, so they compare only between sites with like neighbours, and to about 0.03 electron. In our tests an imbalance of under 0.2 electron followed the gradient poorly.", "At Y, Co and Si, a coarser mesh of k-points may change the gradient by up to a quarter, or by 0.04 × 10²¹ V/m² where it is small."]}, "run_times": {"this_property": ["r²SCAN single point with electric field gradients, 2 runs (5 atoms): 24 s (3,087 k-points) and 39 s (6,561 k-points) on 4 vCPUs (AMD EPYC).", "r²SCAN single point (5 atoms, 1,600 k-points): 19 s on 4 vCPUs (AMD EPYC).", "Together these used 5.5 vCPU-minutes."]}}